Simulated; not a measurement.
{"formula": "Li2PaF7", "space_group": "C2/c", "property": "refractive index and optical absorption", "method": {"name": "r²SCAN with spin–orbit coupling, by independent particles, with the shift that would give HSE06's gap without the coupling, and without excitons, local fields or phonons", "program": "dft", "known_error": "In our tests it missed 15 measured gaps of compounds of Tl, Pb or Bi by 0.4 eV on average, mostly too low, and eight refractive indices were 4% too high."}, "notes": ["Each transition is smeared by 0.1 eV, which limits how well an onset is placed.", "r²SCAN misplaces the f levels of Pa, so the transitions from or to them are unreliable.", "The remaining notes are on the crystal's structure and ground state.", "Few compounds of Pa have been made, so a missing competing phase is likelier than usual.", "Where empty 5f levels set the gap, that in r²SCAN can be far narrower than a hybrid functional's, and we haven't tested it against measurement.", "With spin–orbit coupling a gap in r²SCAN is usually too narrow, so it needn't be nearer the real one than the gap without."], "values": {"refractive_index_at_long_wavelengths": 1.57, "electronic_permittivity": 2.47, "refractive_index_at_589_nm": 1.59, "refractive_index_at_589_nm_by_polarisation": {"along b": 1.58, "at 24° from a": 1.59, "at 54° from c": 1.59}, "birefringence_at_long_wavelengths": 0.013, "birefringence_at_589_nm": 0.014, "abbe_number": 53, "onset_of_direct_absorption_at_1_per_μm_eV": 6.11, "onset_above_band_gap_eV": 0.0, "onset_of_direct_absorption_at_10_per_μm_eV": 6.3, "direct_absorption_at_589_nm_per_μm": 0, "efficiency_of_an_ideal_solar_cell_0.5_μm_thick_by_direct_absorption_percent": 0.0}, "structure": {"cell": {"a": 11.803, "b": 5.819, "c": 7.994, "beta": 120.7}, "sites": [["Li", "8f", 0.1893, 0.1268, 0.297], ["Pa", "4e", 0, 0.6373, 0.25], ["F", "4e", 0, 0.0048, 0.25], ["F", "8f", 0.0614, 0.3041, 0.0527], ["F", "8f", 0.1575, 0.3945, 0.4177], ["F", "8f", 0.1799, 0.2318, 0.7625]], "relaxed_in": "r²SCAN", "starting_structure": "a guess, made by putting other elements into another crystal's structure, and relaxing or resizing it with learned potentials"}, "ground_state": {"method": "r²SCAN", "program": "dft", "energy_above_hull_meV_per_atom": 10, "magnetic_order": "none"}, "notes_on_the_results": {"notes": ["Every transition is moved up by 1.71 eV, which without the coupling would make the least direct gap 6.42 eV, as in HSE06. The coupling narrows r²SCAN's least direct gap by 0.32 eV, to 4.39 eV, which the shift makes 6.11 eV. It narrows r²SCAN's band gap by 0.31 eV, and the same change turns the 6.42 eV in HSE06 into 6.11 eV.", "Up to 13 eV, the mean ε₂, smoothed by 0.1 eV, has a peak of 2.2 at 7.8 eV.", "Without the coupling, by the same functional and shift, absorption would reach 1 per μm at 6.42 eV, which is at its band gap of 6.42 eV; the index at 589 nm would be 1.59; the Abbe number would be 51.5; a film's efficiency would be 0.0%."]}, "run_times": {"this_property": ["r²SCAN single point (20 atoms, 45 k-points): 17 s on 4 vCPUs (Intel Xeon).", "HSE06 single point with band energies (20 atoms, 30 k-points, bands at 9 k-points): 3.1 min on 16 vCPUs (Intel Xeon).", "r²SCAN+SOC single point with band energies (20 atoms, 45 k-points, with a search for the band edges over many further k-points): 15 s on 16 vCPUs (Intel Xeon).", "r²SCAN+SOC single point with independent-particle optics (20 atoms, 60 k-points, 1,620-point k-mesh for the optics, 156 empty bands): 21 min on 32 vCPUs (AMD EPYC).", "r²SCAN single point with independent-particle optics (20 atoms, 60 k-points, 1,620-point k-mesh for the optics, 146 bands): 76 s on 16 vCPUs (Intel Xeon).", "r²SCAN single point with independent-particle optics (20 atoms, 72 k-points, 36-point k-mesh for the optics, 146 bands, k·p interpolation between the k-points): 3.7 min on 4 vCPUs (Intel Xeon).", "Together these used 13 vCPU-hours."]}}